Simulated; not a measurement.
{"reaction": "WCl2(OiPr)4 → WCl(OiPr)4 + Cl", "what": "Loss of Cl from dichlorotetraisopropoxotungsten as a radical, in the gas", "ligands": {"OiPr": "isopropoxo"}, "about": "Each species is calculated as one uncharged molecule in vacuum, in its lowest form found, whatever its form in a real solid, liquid or vapour. Molecules are chosen to fill series, and some have never been made.", "series": ["Loss of Cl from WCl2Z4 as a radical, in the gas", "Loss of Cl from WClₙ(OiPr)₆₋ₙ as a radical, in the gas"], "method": {"program": "The DFT code, in Gaussian basis sets, with all electrons and scalar relativity (X2C).", "structures": "Shapes, conformers and spins were searched with the learned potential OrbMol-v2. The lowest few of each spin were then relaxed in PBE0-D3(BJ), which also gave the harmonic vibrations. That used x2c-TZVPPall on C and H, and the energies' basis on other atoms.", "energies": "Single points on those structures, each with a search for lower electronic states, in x2c-TZVPPall (quadruple zeta from K on) with added diffuse functions, and with no counterpoise correction. Open shells are unrestricted, and so is a singlet where that lowers it. Each species has the spin that is lowest in ωB97M-V, which is the main method. ωB97M(2) is a double hybrid. Its second-order term can fail badly for a partly filled d shell, above all in the first row.", "thermal_terms": "An ideal gas at 1 bar, of rigid rotors with PBE0-D3(BJ)'s unscaled harmonic vibrations. The entropy of modes under about 100 cm⁻¹ is damped by Grimme's formula. Only one conformer counts, so entropies and free energies of floppy molecules are rough. All the methods share these terms, and the spin–orbit shift.", "charges_and_bond_orders": "Intrinsic charges and spin populations come from the DFT code's own form of intrinsic atomic orbitals, and bond orders are Wiberg–Mayer indices in similar orbitals.", "spin_orbit_coupling": "Its shift is that of self-consistent two-component PBE0, in a triple-zeta basis with spin–orbit core potentials on heavy atoms. A light degenerate radical has its first-order lowering instead, and a free F, Cl or Br atom has its hydride's shift plus that lowering (an atom's from the DFT code's built-in PBE atom)."}, "check_against_measurements": "On 30 measured transition metals' bond enthalpies (nearly all to F, Cl or methyl, and none of them to Zr or Hf), ωB97M-V is off by a mean of 18 kJ/mol (4.8%), and passes the marks that were set beforehand. Its changes between like molecules are 23% off, and 47 of the 49 clear ones have the right sign. The other methods' mean errors are PBE0-D3(BJ) 3.7%, r²SCAN-D4 6.2%, ωB97M(2) 5.3%, CCSD(T) 3.8% on 25. CCSD(T)'s leaves out 1 case with a free Cu atom or opposed spins, withheld by a rule made after this check showed that such values can be far off.", "check_of_the_search": "Of 139 random reactions that were searched again, with 2.5 times the effort and other random starts, 0 of 263 species and 2 of 32 saddles came out over 4 kJ/mol lower. The largest fall in a barrier was 41 kJ/mol (13%). The reaction enthalpies moved by a mean of 0.1 kJ/mol (0.04%). That leaves out 1 whose repeat hadn't ended.", "products_less_reactants": {"enthalpy_at_298_K_kJ_per_mol": {"ωB97M-V": 313.4, "PBE0-D3(BJ)": 328.6, "r²SCAN-D4": 355.3, "ωB97M(2)": 334.7}, "agreement": "The 4 values agree on its sign. They span 42 kJ/mol, or 13% of ωB97M-V's.", "its_parts_kJ_per_mol": {"ωB97M-V electronic energy": 324.5, "spin–orbit shift": -6.7, "PBE0-D3(BJ) zero-point energy": -7.0, "heating to 298 K": 2.6}, "PBE0-D3(BJ)_entropy_at_298_K_J_per_mol_K": 148, "ωB97M-V_Gibbs_energy_at_1_bar_kJ_per_mol": {"298 K": 269, "500 K": 239, "700 K": 209}, "D3(BJ)_dispersion's_part_of_PBE0's_value_kJ_per_mol": 15.9}, "the_broken_bond_in_PBE0-D3(BJ)": {"ligand": "Cl", "distances_Å": {"W–Cl": 2.416}, "bond_order": 0.63, "relaxed_force_constant_N_per_m": 138, "ligand's_intrinsic_charge_e": -0.49, "ligand's_Bader_charge_e": -0.63, "electronic_energy_to_part_the_unrelaxed_fragments_kJ_per_mol": 426, "their_relaxation_afterwards_kJ_per_mol": {"the rest": -86, "the ligand": 0}}, "repeat_with_ωB97M-V's_structures": {"reaction": {"enthalpy_at_298_K_kJ_per_mol": {"ωB97M-V": 313.3, "PBE0-D3(BJ)": 328.8, "r²SCAN-D4": 354.3, "ωB97M(2)": 335.2}, "change_from_the_first_kJ_per_mol": {"ωB97M-V electronic energy": -0.1, "zero-point energy": 0.1}}}, "ceilings_on_the_rate": {"method": "A rough ceiling, as no path was searched: the equilibrium constant, times the rate at which the two products would rejoin if every collision of hard spheres 5 Å across did so, and at most kT/h. A barrier to rejoining, a change of spin or the need to line up makes the real rate lower, perhaps by powers of ten. It's the forward rate alone, in the high-pressure limit, so a small molecule at a reactor's pressure can be far slower, and a surface far faster. The rates aren't checked against measurements, and an error of 10 kJ/mol changes one 8-fold at 300 °C. The methods share their entropies, whose error can be tenfold too, and isn't in the spread.", "200 °C": {"log10_of_the_rate_per_s": {"ωB97M-V": -17.0, "PBE0-D3(BJ)": -18.7, "r²SCAN-D4": -21.6, "ωB97M(2)": -19.4}, "spread_across_methods_in_powers_of_ten": 4.6, "in_ωB97M-V": {"set_by": "the products' parting", "ΔH_kJ_per_mol": 314, "log10_of_the_prefactor_of_exp(−ΔH/RT)_per_s": 17.6}}, "300 °C": {"log10_of_the_rate_per_s": {"ωB97M-V": -11.0, "PBE0-D3(BJ)": -12.4, "r²SCAN-D4": -14.8, "ωB97M(2)": -12.9}, "spread_across_methods_in_powers_of_ten": 3.8, "in_ωB97M-V": {"set_by": "the products' parting", "ΔH_kJ_per_mol": 314, "log10_of_the_prefactor_of_exp(−ΔH/RT)_per_s": 17.6}}, "400 °C": {"log10_of_the_rate_per_s": {"ωB97M-V": -6.8, "PBE0-D3(BJ)": -8.0, "r²SCAN-D4": -10.0, "ωB97M(2)": -8.4}, "spread_across_methods_in_powers_of_ten": 3.3, "in_ωB97M-V": {"set_by": "the products' parting", "ΔH_kJ_per_mol": 314, "log10_of_the_prefactor_of_exp(−ΔH/RT)_per_s": 17.5}}}, "species": [{"species": "WCl2(OiPr)4", "name": "dichlorotetraisopropoxotungsten", "formula": "C12H28Cl2O4W", "spin": "singlet", "starts_relaxed": {"by the learned potential": 76, "by DFT, until clearly higher": 3}, "in_PBE0-D3(BJ)": {"bonds_to_the_centre": [{"ligand": "Cl", "count": 2, "distances_Å": {"W–Cl": 2.416}, "bond_order": 0.63, "relaxed_force_constant_N_per_m": 138, "ligand's_intrinsic_charge_e": -0.49}, {"ligand": "OiPr", "count": 4, "distances_Å": {"W–O": 1.843}, "bond_order": 1.0, "relaxed_force_constant_N_per_m": 425, "ligand's_intrinsic_charge_e": -0.21}], "angles_degrees": {"Cl–W–Cl": [86], "Cl–W–O": [85, 89, 174], "O–W–O": [92, 96, 97, 167]}, "centre's_charge_e": {"intrinsic": 1.84, "Bader": 3.06}, "dipole_moment_D": 3.28, "highest_filled_level_eV": -7.54, "orbital_gap_eV": 5.07, "zero_point_energy_kJ_per_mol": 1042.8, "entropy_at_298_K_J_per_mol_K": 745, "strongest_harmonic_infrared_bands_[cm⁻¹,km/mol]": [[615, 171], [885, 166], [1012, 504], [1023, 755], [1140, 601]], "atoms_Å": "W 0.000 0.000 0.000; Cl 1.841 -0.135 -1.559; Cl -1.396 -0.721 -1.835; C 3.482 1.010 1.713; C 2.415 -0.050 1.865; C 2.162 -0.457 3.300; O 1.201 0.454 1.322; H 4.437 0.634 2.084; H 3.598 1.278 0.663; H 3.215 1.903 2.281; H 2.685 -0.931 1.274; H 1.864 0.408 3.895; H 3.071 -0.879 3.732; H 1.373 -1.207 3.352; C -2.869 1.840 2.011; C -2.796 0.754 0.961; C -3.848 -0.318 1.121; O -1.515 0.140 1.040; H -2.076 2.573 1.859; H -2.766 1.413 3.010; H -3.831 2.352 1.949; H -2.873 1.198 -0.037; H -3.769 -0.787 2.103; H -4.844 0.119 1.023; H -3.727 -1.081 0.352; C 1.850 -3.585 -0.025; C 0.497 -3.028 -0.409; C -0.652 -3.952 -0.070; O 0.299 -1.803 0.273; H 2.639 -2.882 -0.296; H 2.030 -4.523 -0.552; H 1.895 -3.778 1.049; H 0.482 -2.796 -1.478; H -0.669 -4.166 1.000; H -0.543 -4.894 -0.611; H -1.600 -3.495 -0.355; C -1.557 3.046 -2.140; C -0.189 2.454 -1.878; C 0.900 3.493 -1.738; O -0.243 1.701 -0.680; H -1.542 3.620 -3.068; H -1.848 3.713 -1.326; H -2.300 2.254 -2.238; H 0.070 1.752 -2.677; H 1.857 3.012 -1.537; H 0.671 4.181 -0.922; H 0.987 4.068 -2.662"}}, {"species": "WCl(OiPr)4", "name": "chlorotetraisopropoxotungsten", "formula": "C12H28ClO4W", "spin": "doublet", "⟨S²⟩_in_ωB97M-V": 0.753, "starts_relaxed": {"by the learned potential": 48, "by DFT, until clearly higher": 2}, "in_PBE0-D3(BJ)": {"bonds_to_the_centre": [{"ligand": "Cl", "count": 1, "distances_Å": {"W–Cl": 2.393}, "bond_order": 0.65, "relaxed_force_constant_N_per_m": 161, "ligand's_intrinsic_charge_e": -0.5}, {"ligand": "OiPr", "count": 1, "distances_Å": {"W–O": 1.839}, "bond_order": 1.01, "relaxed_force_constant_N_per_m": 429, "ligand's_intrinsic_charge_e": -0.27}, {"ligand": "OiPr", "count": 2, "distances_Å": {"W–O": 1.868}, "bond_order": 0.96, "relaxed_force_constant_N_per_m": 372, "ligand's_intrinsic_charge_e": -0.32}, {"ligand": "OiPr", "count": 1, "distances_Å": {"W–O": 1.906}, "bond_order": 0.87, "relaxed_force_constant_N_per_m": 364, "ligand's_intrinsic_charge_e": -0.35}], "angles_degrees": {"Cl–W–O": [88, 89, 90, 177], "O–W–O": [89, 94, 113, 121, 126]}, "centre's_charge_e": {"intrinsic": 1.73, "Bader": 2.73}, "centre's_intrinsic_spin_population": 0.87, "dipole_moment_D": 2.76, "highest_filled_level_eV": -5.0, "orbital_gap_eV": 3.09, "zero_point_energy_kJ_per_mol": 1035.7, "entropy_at_298_K_J_per_mol_K": 727, "strongest_harmonic_infrared_bands_[cm⁻¹,km/mol]": [[990, 289], [998, 200], [1012, 418], [1132, 302], [3135, 216]], "atoms_Å": "W 0.000 0.000 0.000; Cl -0.577 -2.310 0.236; C -2.535 0.573 3.289; C -2.358 -0.166 1.983; C -3.565 -0.077 1.077; O -1.227 0.383 1.315; H -1.632 0.505 3.896; H -3.364 0.142 3.853; H -2.752 1.628 3.106; H -2.123 -1.219 2.171; H -3.387 -0.626 0.152; H -3.787 0.965 0.836; H -4.438 -0.510 1.568; C -1.516 -0.466 -3.867; C -0.708 -1.116 -2.766; C 0.559 -1.770 -3.268; O -0.361 -0.095 -1.830; H -0.920 0.288 -4.386; H -2.406 0.015 -3.460; H -1.833 -1.216 -4.594; H -1.315 -1.859 -2.244; H 1.200 -1.034 -3.758; H 1.107 -2.221 -2.440; H 0.320 -2.554 -3.989; C 3.467 0.171 -1.151; C 2.969 0.307 0.271; C 3.956 -0.212 1.292; O 1.763 -0.447 0.419; H 2.726 0.552 -1.855; H 3.663 -0.877 -1.386; H 4.392 0.736 -1.286; H 2.735 1.357 0.472; H 3.551 -0.117 2.300; H 4.888 0.354 1.239; H 4.177 -1.265 1.107; C 1.118 3.764 -1.451; C 0.003 2.806 -1.087; C -1.161 3.505 -0.412; O 0.532 1.816 -0.223; H 1.944 3.229 -1.922; H 1.496 4.261 -0.555; H 0.760 4.527 -2.145; H -0.356 2.306 -1.996; H -0.829 3.987 0.510; H -1.583 4.266 -1.071; H -1.948 2.793 -0.160"}}, {"species": "Cl", "name": "chlorine atom", "formula": "Cl", "smiles": "[Cl]", "spin": "doublet", "⟨S²⟩_in_ωB97M-V": 0.752}], "run_times": ["search over shapes, conformers and spins, with the learned potential OrbMol-v2, 2 runs (46 to 47 atoms): 860 to 1,966 s each on 4 vCPUs (AMD EPYC, Intel Xeon).", "PBE0-D3(BJ) relaxations and vibrations, in the DFT code, 2 runs (46 to 47 atoms): 1,304 to 2,338 s each on 32 vCPUs (AMD EPYC).", "single points in four functionals, with PBE0's charges and bond orders, in the DFT code, 4 runs (46 to 47 atoms): 301 to 523 s each on 32 vCPUs (AMD EPYC).", "PBE0-D3(BJ) relaxations and vibrations, in the DFT code (1 atoms): 5 s on 4 vCPUs (Intel Xeon).", "single points in four functionals, with PBE0's charges and bond orders, in the DFT code (1 atoms): 7 s on 4 vCPUs (Intel Xeon).", "PBE0 single points without and with spin–orbit coupling, in the DFT code, 2 runs (46 to 47 atoms): 69 to 354 s each on 16 vCPUs (AMD EPYC).", "PBE0 single points without and with spin–orbit coupling, in the DFT code (2 atoms): 3 s on 4 vCPUs (AMD EPYC).", "PBE0-D3(BJ) single points of the two unrelaxed fragments, in the DFT code (46 atoms): 64 s on 16 vCPUs (AMD EPYC).", "ωB97M-V relaxation and vibrations, in the DFT code, 2 runs (46 to 47 atoms): 2,480 to 2,714 s each on 32 vCPUs (Intel Xeon)."]}